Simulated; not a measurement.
{"formula": "SrCuV2O7", "space_group": "Pnma", "property": "a calculation that gave no result", "of": {"calculation": "magnetocrystalline anisotropy", "settings": {"functional": "r2SCAN", "self-consistent": false}}, "method": {"name": "magnetocrystalline anisotropy, for the crystal as relaxed in r²SCAN+U (U = 3 eV on Cu and 1 eV on V)", "program": "dft"}, "notes": ["The remaining notes are on the crystal's structure and ground state.", "In our tests on ten oxides and oxychlorides of divalent Cu, the gap in r²SCAN with a U missed measured ones by 0.4 eV on average, and was from 1.0 too narrow to 0.4 too wide.", "r²SCAN+U can choose the wrong magnetic order, or give one to a crystal that really has none."], "caution": "The crystal's structure or ground state is in some doubt; see the notes after the results.", "structure": {"cell": {"a": 14.464, "b": 5.466, "c": 7.415}, "sites": [["Sr", "4c", 0.1996, 0.25, 0.1173], ["Cu", "4c", 0.1365, 0.25, 0.6106], ["V", "4c", 0.3882, 0.25, 0.8568], ["V", "4c", 0.4114, 0.25, 0.3863], ["O", "4c", 0.0248, 0.25, 0.134], ["O", "4c", 0.3698, 0.25, 0.6173], ["O", "4c", 0.4936, 0.25, 0.9277], ["O", "8d", 0.1413, 0.0003, 0.7961], ["O", "8d", 0.1719, 0.499, 0.4343]], "relaxed_in": "r²SCAN+U (U = 3 eV on Cu and 1 eV on V)", "starting_structure": "a measured one from the Crystallography Open Database"}, "ground_state": {"method": "r²SCAN+U", "program": "dft", "energy_above_hull_meV_per_atom": 8, "magnetic_order": "ferromagnetic", "kind_of_order_is_decided_in_this_method": false}, "notes_on_the_results": {"notes": ["The anisotropy is not settled, since the spins' response to spin–orbit coupling comes out unstable. An unstable response may be the method's fault, or the calculated collinear order may be no minimum.", "The remaining notes are on the crystal's structure and ground state.", "The magnetic order is undecided, since the lowest states are too close to rank with confidence."]}, "run_times": {"this_calculation": ["r²SCAN single point with force-theorem magnetic anisotropy, stopped by an error, 3 runs (44 atoms, 30 k-points, spin-polarised): 2.2 to 3.5 min each on 16 vCPUs (AMD EPYC), summing to 8.2 min."]}}